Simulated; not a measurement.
{"formula": "KNi(N2HS2)(CN)2", "space_group": "P2_1/c", "property": "refractive index and optical absorption", "method": {"name": "r²SCAN+rVV10 by independent particles, moved to HSE06's gap, without excitons, local fields, phonons or spin–orbit coupling", "program": "dft", "known_error": "In our tests on 54 crystals with direct gaps over 1.2 eV, it missed the refractive index measured below the gap by 3% on average, while Abbe numbers were about a quarter too high, and absorption near the edge was often only half the measured."}, "notes": ["The onsets share the error of HSE06's gap. In our tests on eight compounds of Cr, Fe, Co or Ni without moments, HSE06's gap was always wider than the measured one, by 0.5 to 2.3 eV, about as much as it lay above plain r²SCAN's.", "Coordinates of k are in the reciprocal axes of the conventional cell.", "The remaining notes are on the crystal's structure and ground state.", "The gap in r²SCAN+rVV10 is typically 20 to 30% too narrow, by our tests."], "structure": {"cell": {"a": 4.007, "b": 18.008, "c": 10.361, "beta": 95.07}, "sites": [["K", "4e", 0.2208, 0.0703, 0.1426], ["Ni", "4e", 0.2984, 0.1203, 0.701], ["C", "4e", 0.256, 0.02, 0.6715], ["C", "4e", 0.4604, 0.5996, 0.6474], ["N", "4e", 0.0426, 0.1436, 0.5503], ["N", "4e", 0.1291, 0.2232, 0.1205], ["N", "4e", 0.2322, 0.5444, 0.1623], ["N", "4e", 0.3135, 0.5826, 0.5494], ["H", "4e", 0.062, 0.6069, 0.018], ["S", "4e", 0.0482, 0.7277, 0.9878], ["S", "4e", 0.3519, 0.2351, 0.7428]], "relaxed_in": "r²SCAN+rVV10", "starting_structure": "a calculated one from the Materials Cloud three-dimensional crystals database, as copied in the data set Massive Atomic Diversity"}, "values": {"refractive_index_at_long_wavelengths": 1.96, "electronic_permittivity": 3.86, "refractive_index_at_589_nm": 2.16, "refractive_index_at_589_nm_by_polarisation": {"at 22° from a": 1.67, "along b": 2.21, "at 27° from c": 2.52}, "birefringence_at_long_wavelengths": 0.545, "birefringence_at_589_nm": 0.843, "abbe_number": null, "onset_of_direct_absorption_at_1_per_μm_eV": 2.47, "onset_above_band_gap_eV": 0.01, "onset_of_direct_absorption_at_10_per_μm_eV": 2.51, "direct_absorption_at_589_nm_per_μm": 0, "efficiency_of_an_ideal_solar_cell_0.5_μm_thick_by_direct_absorption_percent": 13.0}, "ground_state": {"method": "r²SCAN+rVV10", "program": "dft", "energy_above_hull_meV_per_atom": 331, "magnetic_order": "none"}, "notes_on_the_results": {"notes": ["Every transition is moved up by 0.81 eV, which makes the least direct gap 2.47 eV, as in HSE06. That is also its band gap, to within 0.02 eV.", "The transition across r²SCAN+rVV10's least direct gap, at a point near k = (0.3, 0.06, 0.06), is weak: its Kane energy 2|p|²/m is 0.54 eV, as a mean over polarisations. That is summed over the 2 transitions within about 0.03 eV of the lowest. The first transition at that point whose mean Kane energy is 1 eV or more lies 2.63 eV higher. But absorption is strong just above that gap, so the transition across the least direct gap doesn't describe the edge.", "Some polarisation reaches 1 per μm at 2.47 eV, and at 2.69 eV all of them do, a spread of 0.22 eV. The first polarisation lies at 20° from c and the last along b, 90° apart.", "Up to 9 eV, the mean ε₂, smoothed by 0.1 eV, has 7 peaks, of which the lowest in energy and the most prominent are 2.6 at 2.7 eV, 1.9 at 4.1 eV, 3.8 at 5.5 eV and 3.9 at 8.7 eV.", "The mean index rises by 0.4814 from 656 to 486 nm, for an Abbe number of 2.4, which doesn't count, since the crystal absorbs at or near those wavelengths.", "Sunlight (AM1.5G) offers 6.7 mA/cm² above the band gap of 2.46 eV, of which a film 500 nm thick on a mirror, with no reflection at its front, absorbs 6.5. With only the radiative loss of a perfect absorber with that gap, a film's efficiency would be 13.0%."]}, "run_times": {"this_property": ["HSE06 single point with band energies (44 atoms, 12 k-points, bands at 9 k-points): 31 s on 32 vCPUs (AMD EPYC).", "r²SCAN+rVV10 single point with independent-particle optics (44 atoms, 24 k-points, 12-point k-mesh for the optics, 305 bands, k·p interpolation between the k-points): 74 s on 16 vCPUs (Intel Xeon).", "r²SCAN+rVV10 single point with independent-particle optics (44 atoms, 24 k-points, 1 k-point for the optics, 86 empty bands): 51 s on 16 vCPUs (Intel Xeon).", "Together these used 50 vCPU-minutes."]}}